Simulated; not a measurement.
{"formula": "Pd5Pt4Al4", "space_group": "I4/m", "property": "electric field gradients and quadrupole couplings", "method": {"name": "r²SCAN", "program": "our DFT code", "known_error": "These runs use's own PAW data, which differ from the ground state's."}, "notes": ["The gradients are for atoms at rest. Vzz is the tensor's principal value of largest size. A coupling is the size of eQVzz/h, for the isotope's tabulated quadrupole moment Q (Stone, IAEA, INDC(NDS)-0833, 2021). A site's number counts its element's sites in the structure's order.", "Spin–orbit coupling is left out, which can move the gradients at and beside Pt. In our tests it moved some heavy elements' by next to nothing, and Bi's in Bi₂Se₃ by over half.", "We haven't compared a gradient at Pt with measurement, so the known error doesn't cover it."], "caution": "Some of these results are doubtful; see the notes after them.", "structure": {"cell": {"a": 9.614, "c": 4.077}, "sites": [["Pd", "2a", 0, 0, 0], ["Pd", "8h", 0.3173, 0.4087, 0], ["Pt", "8h", 0.1049, 0.6129, 0], ["Al", "8h", 0.1183, 0.237, 0]], "relaxed_in": "r²SCAN", "starting_structure": "a calculated one from the Alexandria database"}, "values": {"sites": {"Pd1": {"Vzz_1e21_V_per_m2": -7.6, "asymmetry": 0.0, "isotope": "105Pd", "quadrupole_coupling_size_MHz": 121, "highest_NQR_line_MHz": 36.4}, "Pd2": {"Vzz_1e21_V_per_m2": -4.48, "asymmetry": 0.22, "isotope": "105Pd", "quadrupole_coupling_size_MHz": 71.5, "highest_NQR_line_MHz": 21.2}, "Pt": {"Vzz_1e21_V_per_m2": 3.49, "asymmetry": 0.4, "Vzz_axis": "at right angles to c"}, "Al": {"Vzz_1e21_V_per_m2": 1.45, "asymmetry": 0.26, "isotope": "27Al", "quadrupole_coupling_size_MHz": 5.15, "highest_NQR_line_MHz": 1.53}}}, "ground_state": {"method": "r²SCAN", "program": "our DFT code", "energy_above_hull_meV_per_atom": 41, "magnetic_order": "none"}, "notes_on_the_results": {"notes": ["By Löwdin's projections in our DFT code, Pt's d orbitals hold 9.09 electrons, and dxy + dx²−y² − (dxz + dyz)/2 − dz² is 0.00, with z along the axis of Vzz. These counts move charge from anions to cations, so they compare only between sites with like neighbours, and to about 0.03 electron. A positive imbalance makes Vzz more positive, but uneven p orbitals, which aren't counted, often outweigh it.", "The gradient at Pd1, Pd2 and Pt is what is left of large parts that cancel. In our repeats of gradients over 0.3 × 10²¹ V/m² that passed our other checks, our DFT code's and VASP's sizes differed by over a quarter at 3 of 36 sites of Pd.", "At Pd1, Pd2 and Al, a coarser mesh of k-points may change the gradient by up to a quarter, or by 0.04 × 10²¹ V/m² where it is small."]}, "run_times": {"this_property": ["Our DFT code, r²SCAN single point with electric field gradients (13 atoms, 1,029 k-points): 1.7 min on 4 vCPUs (Intel Xeon).", "Our DFT code, r²SCAN single point with electric field gradients on a coarser k-mesh as a check (13 atoms, 648 k-points): 61 s on 4 vCPUs (Intel Xeon).", "Our DFT code, r²SCAN single point (13 atoms, 648 k-points): 15 s on 16 vCPUs (AMD EPYC).", "Together these used 15 vCPU-minutes."]}}